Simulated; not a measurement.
{"material": "Fe(110) on MoN(0001) (δ-MoN structure)", "family": "metal films on conducting carbides and nitrides", "design": {"metal": "Fe(110)", "substrate": "MoN(0001)"}, "interface": "Fe(110) on MoN(0001) (δ-MoN structure)", "metal_structure": "bcc", "model": "A clean film on a clean face, at 0 K. It is strained to a common cell with at least six of its atoms to a layer, and never to a smaller one or a multiple of that, even where the two lattices match, so it usually meets the face at many different sites. The work of adhesion is the work to part them, or twice the metal's surface energy if that is less. The contact angle follows from it by the Young–Dupré equation.", "method": "r²SCAN+rVV10 with PAW at 450 eV, in the DFT code. The learned potential PET-MAD searched for the face's reconstruction and the film's placing, and DFT relaxed the lowest that it found, with the ceramic's lower half held and the film's outer layers rigid. There is no dipole correction. Each material's crystal and surface energy, and an insulator's band edges, were calculated once beforehand, and aren't among this design's timed runs.", "check_against_measurements": {"summary": "The work of adhesion was compared with published wetting, mostly read at second hand (Samsonov 1980, Xiao 1996, Nicholas 1998, Frage 2002, and others). Nearly all is of liquid drops, whose works were divided by 0.78, the median ratio of the liquids' measured tensions to the calculated surface energies. Only six pairs on these crystals were scored, too few for a verdict. Changes between Ag, Cu, Co and Ni on TiN were 0.89 J/m² off, against 1.68 for predicting none. The one change of substrate was 2.7 J/m² off, against a single doubtful angle for Co on ZrN, so the least change is supported only for a change of metal. On TiN and TiC, Ag, Cu, Co and Sn came out 0.5 to 1.2 J/m² too high. Pairs that reacted in the laboratory or were disputed were left out, though some are allowed here, such as Co on TiC. The angle was not scored, and the height is unchecked. Those six are all on the rock salt structure. Two that were found later, Cu on Mo₂C and Ag on Ti₂SnC, were missed by 0.1 and 0.2 J/m². The second was calculated to wet fully, so its value is just twice silver's surface energy. The other structures are unchecked, as are films of Sb, Bi and compounds.", "properties": {"work of adhesion": {"bar": "missed, with an error in a change of 1.30 J/m² where at most 0.45 was allowed, on 4 independent changes where 8 were needed", "least_change_taken_as_resolved": "1.5 J/m²"}}}, "known_limit": "The work to part is the strained film's, while the metal's surface energy is the unstrained one. The contact angle, the cap on the work of adhesion and any interface energy therefore mix the two, and may be biased where the strain changes the film's area by over 5%, as it does in this cell. The size of that bias wasn't calculated.", "warnings": ["PET-MAD has no spin and distorts iron films, so this placing is little better than random. A defect left in the film can lower the work by about 0.25 J/m².", "The pair was screened for reactions by a potential with no spin, which can miss this metal's."], "work_of_adhesion_J_per_m2": 4.28, "work_to_part_J_per_m2": 4.28, "work_to_part_before_sides_relax_J_per_m2": 4.81, "work_to_part_by_PET_MAD_J_per_m2": 4.5, "given_back_as_sides_relax_J_per_m2": {"film": 0.18, "ceramic": 0.35}, "contact_angle_degrees": 59, "metal_surface_energy_J_per_m2": 2.84, "ceramic_surface_energy_mean_of_both_faces_J_per_m2": 2.77, "first_layer_above_highest_ceramic_atom_angstrom": 1.2, "first_layer_to_nearest_ceramic_atom": {"Fe–N": {"least_angstrom": 1.82, "mean_angstrom": 2.11, "film_atoms": 18, "film_atoms_near_the_least": 12, "near_means_within_angstrom": 0.35}, "Fe–Mo": {"least_angstrom": 2.59, "mean_angstrom": 2.79, "film_atoms": 18, "film_atoms_near_the_least": 18, "near_means_within_angstrom": 0.35}}, "in_the_top_angstrom_of_a_cell_of_the_bare_face": "2 N", "area_angstrom2": 113.5, "film_principal_strains": [0.0668, 0.0256], "angle_as_laid_between_film_shortest_in_plane_bond_and_face_shortest_repeat_degrees": 0.0, "k_mesh": [3, 2, 1], "crystals": ["MoN is indexed in P63mc, with a = 5.723 Å, c = 5.630 Å, as DFT relaxed it. It started from the Crystallography Open Database's entry 1532798, which PET-MAD relaxed first."], "structure_relaxed_by_PET_MAD": {"cell_angstrom": [[0.0, 9.913, 0.0], [-11.447, 0.0, 0.0], [0.0, 0.0, 28.334]], "elements": ["N", "N", "N", "N", "N", "N", "N", "N", "N", "N", "N", "N", "Mo", "Mo", "Mo", "Mo", "Mo", "Mo", "Mo", "Mo", "Mo", "Mo", "Mo", "Mo", "Mo", "Mo", "Mo", "Mo", "N", "N", "N", "N", "N", "N", "N", "N", "N", "N", "N", "N", "N", "N", "N", "N", "Mo", "Mo", "Mo", "Mo", "Mo", "Mo", "Mo", "Mo", "Mo", "Mo", "Mo", "Mo", "Mo", "Mo", "Mo", "Mo", "N", "N", "N", "N", "N", "N", "N", "N", "N", "N", "N", "N", "N", "N", "N", "N", "Mo", "Mo", "Mo", "Mo", "Mo", "Mo", "Mo", "Mo", "Mo", "Mo", "Mo", "Mo", "Mo", "Mo", "Mo", "Mo", "N", "N", "N", "N", "N", "N", "N", "N", "N", "N", "N", "N", "N", "N", "N", "N", "Mo", "Mo", "Mo", "Mo", "Mo", "Mo", "Mo", "Mo", "Mo", "Mo", "Mo", "Mo", "Mo", "Mo", "Mo", "Mo", "N", "N", "N", "N", "Fe", "Fe", "Fe", "Fe", "Fe", "Fe", "Fe", "Fe", "Fe", "Fe", "Fe", "Fe", "Fe", "Fe", "Fe", "Fe", "Fe", "Fe", "Fe", "Fe", "Fe", "Fe", "Fe", "Fe", "Fe", "Fe", "Fe", "Fe", "Fe", "Fe", "Fe", "Fe", "Fe", "Fe", "Fe", "Fe", "Fe", "Fe", "Fe", "Fe", "Fe", "Fe", "Fe", "Fe", "Fe", "Fe", "Fe", "Fe", "Fe", "Fe", "Fe", "Fe", "Fe", "Fe", "Fe", "Fe", "Fe", "Fe", "Fe", "Fe", "Fe", "Fe", "Fe", "Fe", "Fe", "Fe", "Fe", "Fe", "Fe", "Fe", "Fe", "Fe"], "positions_angstrom": [[-8.594, 3.297, 5.509], [-0.009, 8.253, 5.509], [-2.871, 3.297, 5.509], [-5.732, 8.253, 5.509], [-4.291, 0.835, 5.507], [-7.153, 5.792, 5.507], [-10.014, 0.835, 5.507], [-1.429, 5.792, 5.507], [-4.301, 5.79, 5.5], [-7.163, 0.833, 5.5], [-10.024, 5.79, 5.5], [-1.439, 0.833, 5.5], [-5.725, 9.913, 6.669], [-8.586, 4.956, 6.669], [-0.001, 9.913, 6.669], [-2.863, 4.956, 6.669], [-1.475, 2.454, 6.607], [-4.337, 7.411, 6.607], [-7.198, 2.454, 6.607], [-10.06, 7.411, 6.607], [-4.25, 2.451, 6.612], [-7.111, 7.408, 6.612], [-9.973, 2.451, 6.612], [-1.388, 7.408, 6.612], [-2.865, 0.045, 6.61], [-5.726, 5.002, 6.61], [-8.588, 0.045, 6.61], [-0.003, 5.002, 6.61], [-5.72, 3.298, 7.914], [-8.582, 8.255, 7.914], [-11.444, 3.298, 7.914], [-2.858, 8.255, 7.914], [-4.283, 0.82, 8.093], [-7.145, 5.777, 8.093], [-10.007, 0.82, 8.093], [-1.422, 5.777, 8.093], [-1.452, 0.84, 8.061], [-4.314, 5.797, 8.061], [-7.176, 0.84, 8.061], [-10.038, 5.797, 8.061], [-2.861, 3.303, 8.106], [-5.722, 8.26, 8.106], [-8.584, 3.303, 8.106], [-11.446, 8.26, 8.106], [-5.793, 0.058, 9.484], [-8.655, 5.015, 9.484], [-0.07, 0.058, 9.484], [-2.931, 5.015, 9.484], [-4.403, 2.517, 9.449], [-7.264, 7.473, 9.449], [-10.126, 2.517, 9.449], [-1.541, 7.473, 9.449], [-5.675, 4.83, 9.457], [-8.537, 9.787, 9.457], [-11.399, 4.83, 9.457], [-2.814, 9.787, 9.457], [-7.034, 2.506, 9.453], [-9.896, 7.462, 9.453], [-1.311, 2.506, 9.453], [-4.172, 7.462, 9.453], [-2.862, 1.652, 10.747], [-5.723, 6.609, 10.747], [-8.585, 1.652, 10.747], [-0.0, 6.609, 10.747], [-7.155, 4.131, 10.925], [-10.017, 9.088, 10.925], [-1.432, 4.131, 10.925], [-4.293, 9.088, 10.925], [-5.723, 1.651, 10.925], [-8.585, 6.608, 10.925], [-0.0, 1.651, 10.925], [-2.862, 6.608, 10.925], [-4.292, 4.131, 10.925], [-7.154, 9.088, 10.925], [-10.015, 4.131, 10.925], [-1.43, 9.088, 10.925], [-5.706, 9.845, 12.34], [-8.568, 4.869, 12.306], [-11.449, 9.828, 12.312], [-2.853, 4.9, 12.307], [-1.551, 2.466, 12.284], [-4.396, 7.411, 12.274], [-7.241, 2.454, 12.324], [-10.125, 7.41, 12.296], [-4.209, 2.462, 12.323], [-7.052, 7.392, 12.301], [-9.909, 2.455, 12.279], [-1.334, 7.423, 12.269], [-2.884, 0.149, 12.283], [-5.725, 5.07, 12.278], [-8.581, 0.127, 12.264], [-0.007, 5.099, 12.261], [-5.731, 3.273, 13.747], [-8.602, 8.215, 13.632], [-0.022, 3.32, 13.596], [-2.879, 8.291, 13.656], [-4.309, 0.848, 13.789], [-7.16, 5.705, 13.739], [-10.052, 0.807, 13.676], [-1.432, 5.832, 13.685], [-1.402, 0.868, 13.7], [-4.278, 5.807, 13.734], [-7.134, 0.835, 13.739], [-9.974, 5.783, 13.692], [-2.717, 3.506, 16.36], [-5.923, 8.252, 16.178], [-8.794, 3.162, 16.282], [0.032, 8.315, 16.382], [-5.718, 0.021, 15.127], [-8.575, 4.883, 15.054], [0.027, 0.024, 15.07], [-2.795, 5.019, 15.04], [-4.283, 2.494, 15.183], [-7.236, 7.347, 15.042], [-10.103, 2.457, 14.99], [-1.397, 7.522, 15.014], [-5.687, 4.925, 15.129], [-8.679, -0.104, 15.036], [-11.463, 4.933, 15.031], [-2.848, -0.014, 15.09], [-7.127, 2.467, 15.151], [-9.994, 7.437, 15.077], [-1.388, 2.557, 15.04], [-4.319, 7.524, 15.02], [-1.441, 0.851, 16.441], [-4.492, 6.126, 16.555], [-7.529, 0.549, 16.484], [-10.134, 5.661, 16.441], [-10.331, 13.839, 17.286], [-7.69, 13.793, 17.5], [-5.626, 13.07, 17.247], [-2.539, 11.936, 17.41], [-11.434, 11.566, 17.299], [-8.965, 11.416, 17.318], [-6.198, 10.874, 17.577], [-4.07, 10.204, 17.284], [-12.893, 9.132, 17.358], [-10.016, 9.127, 17.37], [-7.564, 8.652, 17.304], [-4.758, 7.874, 17.584], [-2.633, 6.75, 17.06], [-11.522, 6.662, 17.255], [-8.614, 6.374, 17.282], [-6.208, 15.674, 17.443], [-3.899, 14.502, 17.366], [-12.789, 14.411, 17.315], [-10.262, 15.555, 19.102], [-7.753, 15.196, 19.202], [-5.357, 14.364, 19.251], [-2.671, 13.812, 19.238], [-11.656, 13.298, 19.111], [-9.133, 12.928, 19.205], [-6.659, 12.324, 19.214], [-4.103, 11.667, 19.135], [-1.388, 10.972, 19.248], [-10.296, 10.679, 19.136], [-7.848, 10.082, 19.186], [-5.243, 9.526, 19.161], [-3.019, 8.684, 19.025], [-11.466, 8.281, 19.167], [-8.944, 7.891, 19.073], [-6.496, 7.35, 19.164], [-3.798, 6.449, 19.13], [-1.387, 6.158, 19.112], [-10.084, 13.994, 20.815], [-7.54, 13.443, 20.815], [-4.997, 12.893, 20.815], [-2.453, 12.342, 20.815], [-11.356, 11.791, 20.815], [-8.812, 11.24, 20.815], [-6.268, 10.69, 20.815], [-3.725, 10.139, 20.815], [-12.628, 9.588, 20.815], [-10.084, 9.037, 20.815], [-7.54, 8.487, 20.815], [-4.997, 7.936, 20.815], [-2.453, 7.385, 20.815], [-11.356, 6.834, 20.815], [-8.812, 6.284, 20.815], [-6.268, 15.646, 20.815], [-3.725, 15.096, 20.815], [-12.628, 14.545, 20.815], [-10.72, 15.371, 22.834], [-8.176, 14.82, 22.834], [-5.632, 14.269, 22.834], [-3.089, 13.719, 22.834], [-11.992, 13.168, 22.834], [-9.448, 12.617, 22.834], [-6.904, 12.066, 22.834], [-4.361, 11.516, 22.834], [-1.817, 10.965, 22.834], [-10.72, 10.414, 22.834], [-8.176, 9.864, 22.834], [-5.632, 9.313, 22.834], [-3.089, 8.762, 22.834], [-11.992, 8.211, 22.834], [-9.448, 7.661, 22.834], [-6.904, 7.11, 22.834], [-4.361, 6.559, 22.834], [-1.817, 6.008, 22.834]]}, "structure_relaxed_by_DFT": {"cell_angstrom": [[0.0, 9.913, 0.0], [-11.447, 0.0, 0.0], [0.0, 0.0, 28.334]], "elements": ["N", "N", "N", "N", "N", "N", "N", "N", "N", "N", "N", "N", "Mo", "Mo", "Mo", "Mo", "Mo", "Mo", "Mo", "Mo", "Mo", "Mo", "Mo", "Mo", "Mo", "Mo", "Mo", "Mo", "N", "N", "N", "N", "N", "N", "N", "N", "N", "N", "N", "N", "N", "N", "N", "N", "Mo", "Mo", "Mo", "Mo", "Mo", "Mo", "Mo", "Mo", "Mo", "Mo", "Mo", "Mo", "Mo", "Mo", "Mo", "Mo", "N", "N", "N", "N", "N", "N", "N", "N", "N", "N", "N", "N", "N", "N", "N", "N", "Mo", "Mo", "Mo", "Mo", "Mo", "Mo", "Mo", "Mo", "Mo", "Mo", "Mo", "Mo", "Mo", "Mo", "Mo", "Mo", "N", "N", "N", "N", "N", "N", "N", "N", "N", "N", "N", "N", "N", "N", "N", "N", "Mo", "Mo", "Mo", "Mo", "Mo", "Mo", "Mo", "Mo", "Mo", "Mo", "Mo", "Mo", "Mo", "Mo", "Mo", "Mo", "N", "N", "N", "N", "Fe", "Fe", "Fe", "Fe", "Fe", "Fe", "Fe", "Fe", "Fe", "Fe", "Fe", "Fe", "Fe", "Fe", "Fe", "Fe", "Fe", "Fe", "Fe", "Fe", "Fe", "Fe", "Fe", "Fe", "Fe", "Fe", "Fe", "Fe", "Fe", "Fe", "Fe", "Fe", "Fe", "Fe", "Fe", "Fe", "Fe", "Fe", "Fe", "Fe", "Fe", "Fe", "Fe", "Fe", "Fe", "Fe", "Fe", "Fe", "Fe", "Fe", "Fe", "Fe", "Fe", "Fe", "Fe", "Fe", "Fe", "Fe", "Fe", "Fe", "Fe", "Fe", "Fe", "Fe", "Fe", "Fe", "Fe", "Fe", "Fe", "Fe", "Fe", "Fe"], "positions_angstrom": [[-8.594, 3.297, 5.509], [-0.009, 8.253, 5.509], [-2.871, 3.297, 5.509], [-5.732, 8.253, 5.509], [-4.291, 0.835, 5.507], [-7.153, 5.792, 5.507], [-10.014, 0.835, 5.507], [-1.429, 5.792, 5.507], [-4.301, 5.79, 5.5], [-7.163, 0.833, 5.5], [-10.024, 5.79, 5.5], [-1.439, 0.833, 5.5], [-5.725, 9.913, 6.669], [-8.586, 4.956, 6.669], [-0.001, 9.913, 6.669], [-2.863, 4.956, 6.669], [-1.475, 2.454, 6.607], [-4.337, 7.411, 6.607], [-7.198, 2.454, 6.607], [-10.06, 7.411, 6.607], [-4.25, 2.451, 6.612], [-7.111, 7.408, 6.612], [-9.973, 2.451, 6.612], [-1.388, 7.408, 6.612], [-2.865, 0.045, 6.61], [-5.726, 5.002, 6.61], [-8.588, 0.045, 6.61], [-0.003, 5.002, 6.61], [-5.72, 3.298, 7.914], [-8.582, 8.255, 7.914], [-11.444, 3.298, 7.914], [-2.858, 8.255, 7.914], [-4.283, 0.82, 8.093], [-7.145, 5.777, 8.093], [-10.007, 0.82, 8.093], [-1.422, 5.777, 8.093], [-1.452, 0.84, 8.061], [-4.314, 5.797, 8.061], [-7.176, 0.84, 8.061], [-10.038, 5.797, 8.061], [-2.861, 3.303, 8.106], [-5.722, 8.26, 8.106], [-8.584, 3.303, 8.106], [-11.446, 8.26, 8.106], [-5.793, 0.058, 9.484], [-8.655, 5.015, 9.484], [-0.07, 0.058, 9.484], [-2.931, 5.015, 9.484], [-4.403, 2.517, 9.449], [-7.264, 7.473, 9.449], [-10.126, 2.517, 9.449], [-1.541, 7.473, 9.449], [-5.675, 4.83, 9.457], [-8.537, 9.787, 9.457], [-11.399, 4.83, 9.457], [-2.814, 9.787, 9.457], [-7.034, 2.506, 9.453], [-9.896, 7.462, 9.453], [-1.311, 2.506, 9.453], [-4.172, 7.462, 9.453], [-2.862, 1.652, 10.747], [-5.723, 6.609, 10.747], [-8.585, 1.652, 10.747], [0.0, 6.609, 10.747], [-7.155, 4.131, 10.925], [-10.017, 9.088, 10.925], [-1.432, 4.131, 10.925], [-4.293, 9.088, 10.925], [-5.723, 1.651, 10.925], [-8.585, 6.608, 10.925], [0.0, 1.651, 10.925], [-2.862, 6.608, 10.925], [-4.292, 4.131, 10.925], [-7.154, 9.088, 10.925], [-10.015, 4.131, 10.925], [-1.43, 9.088, 10.925], [-5.687, 9.89, 12.286], [-8.561, 4.927, 12.277], [-11.43, 9.895, 12.282], [-2.84, 4.943, 12.294], [-1.5, 2.417, 12.26], [-4.359, 7.377, 12.249], [-7.225, 2.42, 12.284], [-10.092, 7.366, 12.275], [-4.254, 2.416, 12.268], [-7.103, 7.364, 12.263], [-9.971, 2.428, 12.257], [-1.388, 7.385, 12.258], [-2.87, 0.137, 12.295], [-5.723, 5.072, 12.287], [-8.596, 0.124, 12.268], [-0.013, 5.09, 12.288], [-5.712, 3.29, 13.71], [-8.601, 8.252, 13.661], [-0.017, 3.347, 13.679], [-2.852, 8.306, 13.686], [-4.273, 0.848, 13.792], [-7.151, 5.744, 13.765], [-10.036, 0.855, 13.736], [-1.431, 5.846, 13.774], [-1.402, 0.885, 13.72], [-4.28, 5.829, 13.713], [-7.13, 0.849, 13.706], [-9.97, 5.801, 13.718], [-2.867, 3.496, 16.264], [-5.866, 8.294, 16.14], [-8.663, 3.234, 16.242], [0.033, 8.335, 16.263], [-5.729, 0.063, 15.079], [-8.558, 4.959, 15.103], [0.026, 0.109, 15.097], [-2.862, 5.126, 15.103], [-4.237, 2.553, 15.068], [-7.19, 7.43, 15.004], [-10.033, 2.524, 15.027], [-1.38, 7.551, 15.047], [-5.692, 4.942, 15.086], [-8.607, -0.025, 15.023], [-11.424, 4.989, 15.072], [-2.808, 0.029, 15.098], [-7.126, 2.468, 15.097], [-9.971, 7.454, 15.083], [-1.428, 2.578, 15.062], [-4.328, 7.539, 15.01], [-1.448, 0.957, 16.344], [-4.426, 5.973, 16.306], [-7.337, 0.715, 16.296], [-10.066, 5.757, 16.341], [-10.22, 13.916, 17.485], [-7.492, 13.548, 17.642], [-5.114, 12.843, 17.48], [-2.553, 12.106, 17.64], [-11.431, 11.699, 17.474], [-8.96, 11.231, 17.442], [-6.24, 10.778, 17.74], [-3.872, 10.055, 17.508], [-12.74, 9.356, 17.583], [-10.106, 9.004, 17.548], [-7.631, 8.54, 17.433], [-5.034, 7.873, 17.733], [-2.622, 7.192, 17.408], [-11.522, 6.65, 17.501], [-8.743, 6.353, 17.566], [-6.342, 15.64, 17.482], [-3.811, 14.872, 17.728], [-12.774, 14.363, 17.471], [-10.815, 15.271, 19.486], [-8.265, 14.781, 19.517], [-5.714, 14.2, 19.501], [-3.158, 13.556, 19.572], [-12.073, 13.052, 19.475], [-9.548, 12.54, 19.473], [-7.004, 12.042, 19.544], [-4.44, 11.42, 19.511], [-1.893, 10.815, 19.542], [-10.809, 10.319, 19.477], [-8.273, 9.812, 19.466], [-5.71, 9.242, 19.55], [-3.16, 8.635, 19.485], [-12.08, 8.065, 19.51], [-9.527, 7.591, 19.49], [-6.988, 7.059, 19.468], [-4.425, 6.441, 19.565], [-1.901, 5.873, 19.474], [-10.169, 13.896, 21.441], [-7.625, 13.346, 21.441], [-5.082, 12.795, 21.441], [-2.538, 12.244, 21.441], [-11.441, 11.694, 21.441], [-8.897, 11.143, 21.441], [-6.354, 10.592, 21.441], [-3.81, 10.041, 21.441], [-12.713, 9.491, 21.441], [-10.169, 8.94, 21.441], [-7.625, 8.389, 21.441], [-5.082, 7.838, 21.441], [-2.538, 7.288, 21.441], [-11.441, 6.737, 21.441], [-8.897, 6.186, 21.441], [-6.354, 15.549, 21.441], [-3.81, 14.998, 21.441], [-12.713, 14.447, 21.441], [-10.805, 15.273, 23.459], [-8.261, 14.723, 23.459], [-5.718, 14.172, 23.459], [-3.174, 13.621, 23.459], [-12.077, 13.07, 23.459], [-9.533, 12.52, 23.459], [-6.99, 11.969, 23.459], [-4.446, 11.418, 23.459], [-1.902, 10.867, 23.459], [-10.805, 10.317, 23.459], [-8.261, 9.766, 23.459], [-5.718, 9.215, 23.459], [-3.174, 8.664, 23.459], [-12.077, 8.114, 23.459], [-9.533, 7.563, 23.459], [-6.99, 7.012, 23.459], [-4.446, 6.462, 23.459], [-1.902, 5.911, 23.459]]}, "run_times": ["search of a film's placings with PET-MAD (200 atoms): 341 s on 16 vCPUs (AMD EPYC).", "r²SCAN+rVV10 relaxation of a slab (200 atoms): 3,967 s on 60 vCPUs (AMD EPYC).", "r²SCAN+rVV10 relaxation of a slab, 4 runs (72 to 128 atoms): 69 to 1,020 s each on 16 vCPUs (AMD EPYC, Intel Xeon)."]}